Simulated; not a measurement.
{"formula": "Ta5Mo4Mn", "space_group": "P4/mmm", "property": "phonon-limited electrical resistivity", "method": {"name": "Harmonic phonons and their coupling to the electrons by linear response in r²SCAN, without spin–orbit coupling, and then the Boltzmann equation, whose result our own script scales to the converged plasma energy", "program": "dft", "known_error": "In our tests it gave 0.35 to 1.6 times the measured resistivities of 37 compounds, and typically 0.85 times."}, "notes": ["Its metals are perfectly ordered here, and a real alloy of them may not be. The resistivity is the ordered model's. Scattering by disorder is left out, and can far outweigh the phonons', so the disordered alloy's may be many times higher.", "The mesh of phonons stands for a supercell 13 Å wide. The electrons' smearing of 0.4 eV, with which the phonons were calculated, can hide a weak charge-density wave. For the sums over the Fermi surface, the phonons and their coupling were interpolated onto a much denser mesh.", "The resistivity that is given without an axis is the inverse of the conductivity's mean over directions, the mean free path is a mean too, and the plasma energy a root mean square.", "Spin–orbit coupling is left out, which may matter with Ta.", "In our tests on 20 superconductors, λ in r²SCAN was typically 1.5 times the value inferred from experiment."], "caution": "Some of these results are doubtful; see the notes after them.", "values": {"resistivity_300K_microohm_cm": 5.5, "resistivity_by_axis_300K_microohm_cm": {"a": 4.9, "c": 7.4}, "resistivity_rise_300K_percent_per_K": 0.37, "resistivity_77K_microohm_cm": 0.71, "resistivity_of_8nm_wire_along_best_of_three_axes_300K_microohm_cm": 14, "current_weighted_mean_free_path_300K_nm": 16, "drude_lifetime_300K_fs": 20, "electronic_thermal_conductivity_by_wiedemann_franz_300K_W_per_m_K": 130, "plasma_energy_eV": 6.7, "plasma_energy_by_axis_eV": {"a": 7.1, "c": 5.9}, "root_mean_square_fermi_speed_1e6_m_per_s": 0.77, "states_of_both_spins_at_fermi_level_per_eV_per_atom": 0.47, "electron_phonon_coupling_lambda": 0.22, "transport_electron_phonon_coupling": 0.22, "phonon_energy_below_which_half_of_the_transport_coupling_lies_meV": 21, "phonon_energy_below_which_half_of_the_resistivity_at_77K_lies_meV": 18}, "structure": {"cell": {"a": 3.184, "c": 15.96}, "sites": [["Ta", "1a", 0, 0, 0], ["Ta", "2g", 0, 0, 0.2037], ["Ta", "2g", 0, 0, 0.4061], ["Mo", "2h", 0.5, 0.5, 0.1016], ["Mo", "2h", 0.5, 0.5, 0.3047], ["Mn", "1d", 0.5, 0.5, 0.5]], "relaxed_in": "r²SCAN", "starting_structure": "a calculated one from the Alexandria database"}, "ground_state": {"method": "r²SCAN", "program": "dft", "energy_above_hull_meV_per_atom": 27, "magnetic_order": "none"}, "notes_on_the_results": {"notes": ["The density of states is averaged over much less than 0.1 eV, and a mean over that range differs from it.", "In μΩ cm, the resistivity is 1207 times the transport coupling, λ_tr, over the square of the plasma energy in eV, times 0.94 for how fully 300 K excites the phonons, and times 1.02 for the rest: the current favours the states that scatter least, and the bands change within kT of the Fermi level. The rise with temperature and the value at 77 K are by Ziman's formula, which at 77 K lay 10 to 80% above the full Boltzmann equation in our tests.", "The wire is a square one along a, the best of three directions at right angles, whose walls scatter every electron diffusely. Wires in other directions may differ: in our two tests on cubic metals, they gave up to 7% more in NiAl, and about twice as much in ReO₃.", "The mean free path isn't scaled to the converged plasma energy, and its convergence with the mesh for the Fermi surface wasn't checked. With an eighth of the points on the mesh for the Fermi surface, the resistivity comes out within 1%, and the wire's differs by under 1%. The full mesh's density of states is within 3% of the converged one. The phonons' own mesh wasn't refined. At q = (0, 0, 0.5), q = (0.5, 0, 0.5) and q = (0.5, 0.5, 0.5) in the reciprocal axes of the cell that is given, where a distortion would double the primitive cell, the phonons are merely interpolated, so an instability there could be missed."]}, "run_times": {"this_property": ["r²SCAN single point, 2 runs (10 atoms): 7 s (50 k-points) and 12 s (512 k-points) on 4 vCPUs (Intel Xeon).", "r²SCAN relaxation (10 atoms, 256 k-points, 4 steps): 7 s on 16 vCPUs (Intel Xeon).", "r²SCAN DFPT electron–phonon coupling with its ground state, Boltzmann resistivity and Eliashberg equations (10 atoms, 432 k-points, 16-point q-mesh, 8,192-point fine k- and q-mesh): 28 min on 60 vCPUs (Intel Xeon).", "Together these used 28 vCPU-hours."]}}